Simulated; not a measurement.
{"material": "amorphous Hf₀.₇Si₀.₃O₂ on monolayer MoSe₂", "family": "amorphous insulators on monolayer channels", "design": {"channel": "MoSe2", "host": "Hf", "guest": "Si", "share": 0.3, "nitrogen": 0}, "what": "one periodic stack of amorphous Hf₀.₇Si₀.₃O₂ and monolayer MoSe₂, with two interfaces", "formula": "Hf28Mo12H8O84Se24Si12", "method": "A stack is periodic, with one perfect trigonal prismatic sheet of 12 formula units between the two faces of a film of the insulator. The film was melted and quenched alone by the learned potential PET-MAD, with every mass set to 25 u, and four hydrogens on each face, which extra anions balance (two H₂O in an oxide). Restraints kept it within 21 Å, the anions apart, and each hydrogen on an anion near its face. That potential, with D3's dispersion, laid the sheet on the film and set the stack's height. Then r²SCAN+rVV10 relaxed its atoms for up to about eight steps at Γ, and r²SCAN at one other k-point lined up the sheet and the film's middle by the potentials at their atoms. The insulator's edges are medians over 6 cells of the glass alone, which PET-MAD quenched and r²SCAN relaxed. They are from PBE0 with 1/ε∞ of exact exchange, in one snapshot of PET-MAD's zero-point and 300 K vibrations. The sheet is cut from the 2H crystal, as r²SCAN+rVV10 relaxes that. Its edges are the free sheet's in HSE06, each moved as spin–orbit coupling moves r²SCAN's. The code is our DFT code, but for the crystal, the spin–orbit shifts and the glass's ε∞, which are VASP's.", "check_against_measurements": {"summary": "This method failed its check, against 20 barriers for holes by photoemission on MoS₂ and WS₂ of one or more layers. A change of insulator was 1.31 eV off (root mean square), where 0.5 was allowed and predicting no change gives 1.28. The values were 1.0 eV off, and the worst, one each of TiO₂ and ZnO, 2.5 eV. Three changes of channel on silica were 0.95 eV off, against 0.57. Six conduction edges by internal photoemission were from 0.4 eV too low to 1.4 eV too high. These figures are from before hydrogen was tethered to the anions in the melt. The channel's gap, which the barrier for electrons subtracts, is unchecked, as are the density, the permittivity and the bonds.", "properties": {}}, "caveats": ["The barriers rest on the dipoles of the film's faces, which the potential and the assumed amount of hydrogen set, and the standard errors leave that out. The potential feels no long-range field, and nothing keeps a film unpolarised. So a stack's barriers are for the film's middle, between faces whose own can differ by 2 eV. An insulator that is grown on a sheet may meet it quite differently, and its screening of the sheet's gap isn't included.", "A stack has a gap if r²SCAN gives it over 0.3 eV at its one k-point. The others are averaged in, and the mean is unsound if they are the majority.", "By our own rule, a cell is partly crystallised if its cations' strongest Bragg peak is over half a perfect crystal's. Glassy ones have 0.15 to 0.4 of it, and some lie between.", "The hybrid's gaps of these glasses can miss those of real films by about 2 eV either way. Silica's is 9.9 eV against a measured 8.9 (Afanas'ev and Stesmans, 2000).", "The quick quench leaves defects in some films, such as molecules of water, or silicon with under four anions."], "this_stack": {"electron_barrier_ev": 2.301, "hole_barrier_ev": 2.8, "r2scan_gap_at_one_k_point_ev": 1.98}, "mean_of_all_stacks": {"electron_barrier_ev": 1.999, "hole_barrier_ev": 3.102, "percent_with_a_gap": 100.0}, "partly_crystallised": false, "strongest_bragg_peak_of_the_cations": 0.31, "closest_pair_across_without_hydrogen": {"atoms": "Se–O", "angstrom": 2.98}, "hydrogens_on_no_anion": 0, "oxygens_with_two_or_more_hydrogens": 1, "silicons_with_under_four_anions": 0, "quench_ps": 13.8, "structure_from_learned_potential": {"lattice_angstrom": [[11.46, 0.0, 0.0], [-5.73, 9.924, 0.0], [0.0, 0.0, 22.714]], "sites_fractional": [["Mo", 0.171, 0.6836, 0.0735], ["Se", 0.8383, 0.3526, 0.9997], ["Se", 0.8386, 0.3504, 0.146], ["Mo", 0.3363, 0.0161, 0.0738], ["Se", 0.0041, 0.6865, 0.0025], ["Se", 0.0043, 0.6843, 0.1469], ["Mo", 0.1721, 0.1841, 0.0734], ["Se", 0.8375, 0.8505, 0.0007], ["Se", 0.8374, 0.8527, 0.147], ["Mo", 0.3377, 0.517, 0.0733], ["Se", 0.0049, 0.1832, 0.0007], ["Se", 0.0052, 0.1868, 0.1447], ["Mo", 0.5035, 0.85, 0.0735], ["Se", 0.1734, 0.5194, 0.0], ["Se", 0.171, 0.5168, 0.146], ["Mo", 0.5021, 0.3478, 0.0731], ["Se", 0.1707, 0.0167, 0.0008], ["Se", 0.1713, 0.0185, 0.1472], ["Mo", 0.6706, 0.6855, 0.0738], ["Se", 0.3376, 0.3501, 0.0005], ["Se", 0.3377, 0.3504, 0.1462], ["Mo", 0.8373, 0.0176, 0.0732], ["Se", 0.5046, 0.6838, 0.0003], ["Se", 0.5033, 0.684, 0.1467], ["Mo", 0.6709, 0.1837, 0.0729], ["Se", 0.3373, 0.8502, 0.0005], ["Se", 0.336, 0.8493, 0.1458], ["Mo", 0.8384, 0.5176, 0.0737], ["Se", 0.5031, 0.1816, 0.0008], ["Se", 0.5042, 0.1827, 0.1463], ["Mo", 0.0046, 0.8525, 0.0746], ["Se", 0.6707, 0.5173, 0.0016], ["Se", 0.6686, 0.5159, 0.1447], ["Mo", 0.0061, 0.3527, 0.0723], ["Se", 0.6699, 0.0164, 0.0002], ["Se", 0.6709, 0.018, 0.1459], ["O", 0.0495, 0.4873, 0.7869], ["O", 0.4651, 0.7095, 0.3395], ["O", 0.297, 0.814, 0.5519], ["O", 0.5186, 0.4109, 0.7778], ["Hf", 0.1347, 0.0275, 0.781], ["O", 0.8443, 0.3352, 0.6406], ["O", 0.6953, 0.0027, 0.7812], ["O", 0.6436, 0.2264, 0.4075], ["Hf", 0.3055, 0.6387, 0.421], ["Hf", 0.3911, 0.7211, 0.7447], ["Si", 0.4973, 0.4347, 0.8489], ["O", 0.486, 0.7501, 0.4642], ["Hf", 0.2503, 0.807, 0.6414], ["Si", 0.0927, 0.2589, 0.2996], ["O", 0.306, 0.7164, 0.8201], ["O", 0.621, 0.6271, 0.5155], ["O", 0.8537, 0.4032, 0.3337], ["O", 0.8342, 0.8198, 0.6633], ["O", 0.1822, 0.661, 0.713], ["O", 0.7549, 0.4429, 0.8293], ["O", 0.688, 0.7227, 0.289], ["O", 0.2251, 0.1853, 0.5859], ["O", 0.8991, 0.5267, 0.7128], ["O", 0.7154, 0.5795, 0.714], ["O", 0.2198, 0.7587, 0.4288], ["Si", 0.7448, 0.2227, 0.4589], ["Si", 0.0365, 0.186, 0.6974], ["O", 0.3095, 0.4641, 0.4097], ["O", 0.5817, 0.8287, 0.57], ["O", 0.9221, 0.9902, 0.5658], ["O", 0.9317, 0.9401, 0.7864], ["Hf", 0.1345, 0.7016, 0.7966], ["Si", 0.3831, 0.0097, 0.7756], ["O", 0.7527, 0.5264, 0.276], ["O", 0.0128, 0.6073, 0.8698], ["O", 0.7593, 0.866, 0.4876], ["Hf", 0.1951, 0.3792, 0.8135], ["O", 0.264, 0.9526, 0.3376], ["Hf", 0.486, 0.4509, 0.5674], ["O", 0.4849, 0.2545, 0.3394], ["Hf", 0.6811, 0.3908, 0.3586], ["Hf", 0.9663, 0.9383, 0.4731], ["O", 0.4747, 0.8967, 0.2635], ["O", 0.8916, 0.2701, 0.4317], ["Hf", 0.7625, 0.8003, 0.5782], ["Hf", 0.3344, 0.3219, 0.3643], ["Hf", 0.0142, 0.4388, 0.6881], ["O", 0.4646, 0.2397, 0.5772], ["Hf", 0.3191, 0.1562, 0.5095], ["O", 0.5157, 0.4901, 0.3372], ["O", 0.5725, 0.2708, 0.6818], ["O", 0.0511, 0.2947, 0.7463], ["O", 0.6534, 0.7027, 0.4018], ["O", 0.2491, 0.3038, 0.2847], ["Hf", 0.801, 0.5423, 0.5086], ["O", 0.577, 0.0761, 0.5901], ["O", 0.3346, 0.5196, 0.747], ["O", 0.5317, 0.0979, 0.8059], ["Hf", 0.4207, 0.0785, 0.3878], ["O", 0.2486, 0.9314, 0.819], ["O", 0.485, 0.9399, 0.3775], ["O", 0.7649, 0.1949, 0.8671], ["Hf", 0.8698, 0.935, 0.3151], ["O", 0.0568, 0.3571, 0.8778], ["O", 0.6844, 0.4722, 0.5789], ["O", 0.9327, 0.9756, 0.3938], ["O", 0.052, 0.806, 0.7502], ["O", 0.195, 0.538, 0.4922], ["O", 0.0091, 0.7917, 0.4311], ["Hf", 0.5111, 0.9543, 0.5252], ["O", 0.3777, 0.5518, 0.5689], ["Si", 0.5707, 0.6483, 0.3413], ["O", 0.0193, 0.3332, 0.5342], ["O", 0.171, 0.1956, 0.8198], ["O", 0.6948, 0.9398, 0.3211], ["O", 0.7493, 0.3254, 0.5123], ["O", 0.0642, 0.6282, 0.3061], ["O", 0.0722, 0.2896, 0.6423], ["O", 0.9818, 0.1114, 0.276], ["Si", 0.0158, 0.4732, 0.3263], ["O", 0.3995, 0.3545, 0.4955], ["Hf", 0.0851, 0.3354, 0.4423], ["O", 0.3017, 0.1603, 0.4174], ["O", 0.5834, 0.651, 0.631], ["O", 0.4156, 0.0487, 0.4798], ["Si", 0.6905, 0.1318, 0.8047], ["O", 0.1462, 0.964, 0.511], ["Hf", 0.7802, 0.9104, 0.7387], ["O", 0.4215, 0.3935, 0.6556], ["Hf", 0.666, 0.2735, 0.6026], ["O", 0.1173, 0.54, 0.6122], ["O", 0.0825, 0.1639, 0.4819], ["O", 0.5805, 0.7405, 0.7414], ["Hf", 0.0551, 0.1821, 0.5686], ["O", 0.3663, 0.4488, 0.8584], ["O", 0.7814, 0.2726, 0.7649], ["O", 0.8839, 0.7429, 0.5336], ["Hf", 0.5207, 0.5416, 0.7143], ["O", 0.0569, 0.7463, 0.6243], ["O", 0.478, 0.3025, 0.8845], ["Hf", 0.7006, 0.4035, 0.7444], ["O", 0.1091, 0.2458, 0.3709], ["Si", 0.5374, 0.8834, 0.326], ["O", 0.3969, 0.735, 0.6509], ["O", 0.1056, 0.4946, 0.3854], ["O", 0.0499, 0.3742, 0.2851], ["O", 0.7325, 0.5049, 0.4277], ["O", 0.9652, 0.8288, 0.3028], ["O", 0.6761, 0.0697, 0.4813], ["Hf", 0.9228, 0.7085, 0.6867], ["O", 0.14, 0.1258, 0.702], ["Hf", 0.8933, 0.3906, 0.8435], ["O", 0.2957, 0.9947, 0.6367], ["Si", 0.0819, 0.4956, 0.5449], ["O", 0.883, 0.0695, 0.6883], ["O", 0.3372, 0.1103, 0.7449], ["Hf", 0.352, 0.1815, 0.6571], ["O", 0.6277, 0.5784, 0.8685], ["Hf", 0.1336, 0.7842, 0.5002], ["Hf", 0.0883, 0.7951, 0.3497], ["Si", 0.6207, 0.7343, 0.4668], ["O", 0.9974, 0.5727, 0.5194], ["Si", 0.4705, 0.6888, 0.6032], ["O", 0.3844, 0.9023, 0.7288], ["H", 0.3941, 0.9028, 0.2679], ["H", 0.8487, 0.5575, 0.2719], ["H", 0.7253, 0.6648, 0.2792], ["H", 0.7124, 0.4993, 0.2365], ["H", 0.9927, 0.649, 0.9023], ["H", 0.035, 0.2873, 0.9069], ["H", 0.5405, 0.2731, 0.8739], ["H", 0.7082, 0.5721, 0.8621]]}, "structure_after_r2scan": {"lattice_angstrom": [[11.46, 0.0, 0.0], [-5.73, 9.924, 0.0], [0.0, 0.0, 22.714]], "sites_fractional": [["Mo", 0.2144, 0.7312, 0.0739], ["Se", 0.8807, 0.3979, 0.0007], ["Se", 0.8821, 0.3984, 0.1479], ["Mo", 0.3804, 0.0647, 0.0742], ["Se", 0.0474, 0.7335, 0.0022], ["Se", 0.0485, 0.7317, 0.148], ["Mo", 0.2165, 0.2323, 0.0752], ["Se", 0.8804, 0.8989, 0.0024], ["Se", 0.8802, 0.898, 0.1495], ["Mo", 0.3812, 0.5648, 0.0746], ["Se", 0.0472, 0.2292, 0.0036], ["Se", 0.0495, 0.2341, 0.1476], ["Mo", 0.5471, 0.8983, 0.075], ["Se", 0.2155, 0.5651, 0.0006], ["Se", 0.2149, 0.5657, 0.1478], ["Mo", 0.5468, 0.3969, 0.0743], ["Se", 0.2139, 0.0652, 0.0015], ["Se", 0.2153, 0.0657, 0.1487], ["Mo", 0.7139, 0.7328, 0.0754], ["Se", 0.3815, 0.3984, 0.0013], ["Se", 0.3821, 0.3989, 0.1485], ["Mo", 0.8795, 0.064, 0.0762], ["Se", 0.548, 0.7321, 0.0015], ["Se", 0.5461, 0.7318, 0.1484], ["Mo", 0.7148, 0.231, 0.0748], ["Se", 0.3814, 0.8985, 0.0008], ["Se", 0.3788, 0.8978, 0.1466], ["Mo", 0.8819, 0.5647, 0.0747], ["Se", 0.5487, 0.2309, 0.0015], ["Se", 0.5473, 0.2307, 0.1478], ["Mo", 0.0474, 0.8995, 0.0756], ["Se", 0.7152, 0.566, 0.0025], ["Se", 0.7134, 0.5637, 0.1463], ["Mo", 0.0488, 0.3999, 0.0743], ["Se", 0.7143, 0.0638, 0.0021], ["Se", 0.7129, 0.0645, 0.1491], ["O", 0.0425, 0.4757, 0.7856], ["O", 0.4503, 0.6945, 0.3395], ["O", 0.2848, 0.8036, 0.5511], ["O", 0.5148, 0.4022, 0.7762], ["Hf", 0.1265, 0.0184, 0.7802], ["O", 0.8299, 0.3274, 0.6412], ["O", 0.6916, 0.9937, 0.7817], ["O", 0.6272, 0.2071, 0.4056], ["Hf", 0.289, 0.6296, 0.4219], ["Hf", 0.3818, 0.7079, 0.7432], ["Si", 0.4796, 0.4086, 0.8474], ["O", 0.4725, 0.7319, 0.4646], ["Hf", 0.2462, 0.7999, 0.6405], ["Si", 0.0811, 0.248, 0.2986], ["O", 0.2953, 0.707, 0.8173], ["O", 0.6111, 0.61, 0.5141], ["O", 0.8356, 0.377, 0.333], ["O", 0.828, 0.8101, 0.6622], ["O", 0.1747, 0.6488, 0.7108], ["O", 0.7498, 0.4348, 0.8259], ["O", 0.6751, 0.7125, 0.2885], ["O", 0.2176, 0.182, 0.5848], ["O", 0.8989, 0.5231, 0.713], ["O", 0.7086, 0.5664, 0.7084], ["O", 0.1903, 0.7374, 0.4341], ["Si", 0.73, 0.2064, 0.4569], ["Si", 0.0248, 0.1735, 0.6966], ["O", 0.2939, 0.4532, 0.4098], ["O", 0.5724, 0.8161, 0.568], ["O", 0.9102, 0.9785, 0.5636], ["O", 0.9233, 0.9267, 0.7854], ["Hf", 0.1239, 0.6916, 0.7928], ["Si", 0.3743, 0.9989, 0.7739], ["O", 0.7539, 0.5256, 0.2807], ["O", 0.0062, 0.5996, 0.8677], ["O", 0.7485, 0.8478, 0.4863], ["Hf", 0.1841, 0.3712, 0.8117], ["O", 0.2485, 0.9311, 0.3394], ["Hf", 0.4725, 0.435, 0.5658], ["O", 0.4679, 0.2385, 0.3392], ["Hf", 0.6659, 0.3731, 0.3561], ["Hf", 0.9552, 0.9334, 0.4714], ["O", 0.4616, 0.8936, 0.2707], ["O", 0.8782, 0.2572, 0.4307], ["Hf", 0.7536, 0.7876, 0.5774], ["Hf", 0.3211, 0.3105, 0.3647], ["Hf", 0.0047, 0.4264, 0.6873], ["O", 0.4514, 0.225, 0.5766], ["Hf", 0.3061, 0.1428, 0.5085], ["O", 0.501, 0.4764, 0.3359], ["O", 0.5613, 0.2571, 0.6808], ["O", 0.0382, 0.2809, 0.7457], ["O", 0.6392, 0.6868, 0.4008], ["O", 0.2375, 0.2914, 0.2843], ["Hf", 0.7822, 0.5221, 0.5071], ["O", 0.5623, 0.0584, 0.5884], ["O", 0.3253, 0.508, 0.7448], ["O", 0.5233, 0.085, 0.8042], ["Hf", 0.4045, 0.0638, 0.3882], ["O", 0.2384, 0.9194, 0.8166], ["O", 0.4587, 0.9101, 0.3856], ["O", 0.7558, 0.1884, 0.8664], ["Hf", 0.8554, 0.9255, 0.3155], ["O", 0.0509, 0.353, 0.8777], ["O", 0.6683, 0.4538, 0.578], ["O", 0.9181, 0.9733, 0.3938], ["O", 0.0484, 0.7993, 0.7427], ["O", 0.1789, 0.5212, 0.4923], ["O", 0.9909, 0.7833, 0.4349], ["Hf", 0.4973, 0.9392, 0.5224], ["O", 0.3679, 0.5393, 0.5678], ["Si", 0.5566, 0.6347, 0.3401], ["O", 0.0015, 0.3163, 0.5338], ["O", 0.1589, 0.1863, 0.8169], ["O", 0.679, 0.9274, 0.3266], ["O", 0.7311, 0.3072, 0.5105], ["O", 0.0353, 0.6103, 0.3073], ["O", 0.0599, 0.2776, 0.6417], ["O", 0.9682, 0.1006, 0.2752], ["Si", 0.9979, 0.4566, 0.326], ["O", 0.3952, 0.3417, 0.4918], ["Hf", 0.0716, 0.3242, 0.4415], ["O", 0.2836, 0.1419, 0.4165], ["O", 0.5746, 0.6399, 0.6298], ["O", 0.4043, 0.0391, 0.4799], ["Si", 0.6837, 0.1223, 0.804], ["O", 0.1316, 0.9548, 0.5133], ["Hf", 0.772, 0.8981, 0.7382], ["O", 0.4133, 0.3825, 0.6548], ["Hf", 0.6505, 0.2562, 0.6015], ["O", 0.1038, 0.5241, 0.6112], ["O", 0.0762, 0.1563, 0.4816], ["O", 0.5727, 0.7287, 0.7404], ["Hf", 0.0435, 0.1706, 0.5679], ["O", 0.3549, 0.4339, 0.8552], ["O", 0.7747, 0.2616, 0.7635], ["O", 0.8729, 0.7218, 0.5381], ["Hf", 0.5144, 0.5306, 0.7127], ["O", 0.0536, 0.7361, 0.6173], ["O", 0.4407, 0.2634, 0.8767], ["Hf", 0.6966, 0.3939, 0.7414], ["O", 0.0964, 0.2352, 0.3701], ["Si", 0.5209, 0.8682, 0.3317], ["O", 0.3899, 0.7252, 0.6494], ["O", 0.0904, 0.4831, 0.3849], ["O", 0.0403, 0.3648, 0.2843], ["O", 0.7216, 0.4874, 0.4247], ["O", 0.9503, 0.8174, 0.309], ["O", 0.6641, 0.0536, 0.4795], ["Hf", 0.9172, 0.6979, 0.6807], ["O", 0.1295, 0.1146, 0.7009], ["Hf", 0.8873, 0.3831, 0.8435], ["O", 0.2836, 0.9846, 0.6357], ["Si", 0.0643, 0.4787, 0.5443], ["O", 0.8717, 0.0561, 0.6869], ["O", 0.3293, 0.1009, 0.744], ["Hf", 0.3414, 0.1713, 0.6567], ["O", 0.611, 0.5402, 0.8749], ["Hf", 0.1066, 0.7695, 0.5084], ["Hf", 0.0717, 0.7782, 0.3546], ["Si", 0.6076, 0.7171, 0.4661], ["O", 0.9765, 0.5509, 0.5196], ["Si", 0.4619, 0.6771, 0.6016], ["O", 0.3751, 0.8916, 0.7266], ["H", 0.3752, 0.8883, 0.2755], ["H", 0.8526, 0.562, 0.2807], ["H", 0.7176, 0.6579, 0.2806], ["H", 0.7252, 0.5085, 0.2393], ["H", 0.9968, 0.6459, 0.9014], ["H", 0.0351, 0.2899, 0.9094], ["H", 0.5027, 0.2309, 0.8704], ["H", 0.6901, 0.5327, 0.8654]]}, "definitions": "The barrier for holes is the channel's valence edge less the insulator's, and that for electrons is the insulator's conduction edge less the channel's. By our own rule, the glass's valence edge passes over one filled level for every 20 anions, which in oxides usually puts it 0.2 to 0.7 eV under the highest, and with nitrogen can put it further. Its conduction edge passes over up to as many empty levels that are spread over fewer than ten atoms.", "run_times": ["r²SCAN and HSE06 on the channel in our DFT code, 2 runs (3 to 12 atoms): 10 to 58 s each on 16 vCPUs (AMD EPYC).", "melt, quench and vibrations of the glass with PET-MAD, 6 runs (102 atoms): 1,969 to 2,621 s each on 4 vCPUs (AMD EPYC).", "r²SCAN relaxation of the glass in our DFT code, 6 runs (102 atoms): 174 to 953 s each on 16 vCPUs (AMD EPYC, Intel Xeon).", "levels of the glass in our DFT code, once with HSE06 and twice with dielectric-dependent PBE0, 6 runs (102 atoms): 341 to 704 s each on 16 vCPUs (AMD EPYC, Intel Xeon).", "melt and quench of the film with PET-MAD, 16 runs (132 atoms): 1,466 to 2,608 s each on 4 vCPUs (AMD EPYC).", "relaxation of the sheet on the film with PET-MAD and D3, 16 runs (168 atoms): 446 to 769 s each on 4 vCPUs (AMD EPYC).", "r²SCAN+rVV10 relaxation of the stack in our DFT code, 16 runs (168 atoms): 84 to 420 s each on 16 vCPUs (AMD EPYC, Intel Xeon)."]}